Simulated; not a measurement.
{"formula": "Sc3Co2Si7", "space_group": "Cmmm", "property": "electric field gradients and quadrupole couplings", "method": {"name": "r²SCAN", "program": "dft", "known_error": "In our tests on 74 crystals, 83 quadrupole couplings of various elements lay typically 10% from the measured ones, and within 25% four times in five, though small ones can be far off."}, "notes": ["The gradients are for atoms at rest. Vzz is the tensor's principal value of largest size. A coupling is the size of eQVzz/h, for the isotope's tabulated quadrupole moment Q (Stone, IAEA, INDC(NDS)-0833, 2021). A site's number counts its element's sites in the structure's order.", "The remaining notes are on the crystal's structure and ground state.", "r²SCAN puts the magnetic metals Cr, Fe and Co too low in energy beside many of their compounds, so one that has been made can seem unstable, most of all where that element is among its competing phases."], "caution": "Some of these results are doubtful; see the notes after them.", "values": {"sites": {"Sc1": {"Vzz_1e21_V_per_m2": -0.98, "asymmetry": 0.08, "Vzz_axis": "along b (towards a neighbouring Co)", "isotope": "45Sc", "quadrupole_coupling_size_MHz": 5.2, "highest_NQR_line_MHz": 1.11}, "Sc2": {"Vzz_1e21_V_per_m2": 0.31, "asymmetry": 0.34, "Vzz_axis": "along b", "isotope": "45Sc", "quadrupole_coupling_size_MHz": 1.64, "highest_NQR_line_MHz": 0.348}, "Co": {"Vzz_1e21_V_per_m2": -0.48, "asymmetry": 0.7, "isotope": "59Co", "quadrupole_coupling_size_MHz": 4.83, "highest_NQR_line_MHz": 0.98}, "Si1": {"Vzz_1e21_V_per_m2": 2.78, "asymmetry": 0.07}, "Si2": {"Vzz_1e21_V_per_m2": -2.6, "asymmetry": 0.69}, "Si3": {"Vzz_1e21_V_per_m2": 5.94, "asymmetry": 0.57}, "Si4": {"Vzz_1e21_V_per_m2": 5.85, "asymmetry": 0.52}}}, "structure": {"cell": {"a": 3.878, "b": 23.675, "c": 3.876}, "sites": [["Sc", "2a", 0, 0, 0], ["Sc", "4j", 0, 0.3162, 0.5], ["Co", "4i", 0, 0.1289, 0], ["Si", "2c", 0.5, 0, 0.5], ["Si", "4i", 0, 0.2214, 0], ["Si", "4i", 0, 0.4128, 0], ["Si", "4j", 0, 0.087, 0.5]], "relaxed_in": "r²SCAN", "starting_structure": "a guess, made by putting other elements into a known structure and scaling its cell"}, "ground_state": {"method": "r²SCAN", "program": "dft", "energy_above_hull_meV_per_atom": 55, "magnetic_order": "none"}, "notes_on_the_results": {"notes": ["At Sc2, a coarser mesh of k-points changes the gradient by 7%.", "At Co, Si1, Si2, Si3 and Si4, a coarser mesh of k-points may change the gradient by up to a quarter, or by 0.04 × 10²¹ V/m² where it is small."]}, "run_times": {"this_property": ["r²SCAN single point with electric field gradients, 2 runs (12 atoms): 10 s (640 k-points) and 12 s (1,056 k-points) on 16 vCPUs (AMD EPYC)."]}}